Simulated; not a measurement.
{"material": "amorphous Ge₁₉Sn₅Se₇₆", "nominal_atomic_percent": {"Ge": 19.0, "Se": 76.0, "Sn": 5.0}, "how_its_cells_were_made": "A learned potential (a NEP) cooled 6 melts of about 100 atoms (starting temperature 1200 K) at 0.7 K/ps, under 0.3 GPa, and another, PET-MAD, annealed them. VASP, in r²SCAN+rVV10 without spin, then relaxed each glass's atoms and volume at 0 K. The melts were cooled under a load, which was chosen to bring six trial glasses near their measured densities. So fast a quench leaves more disorder than a real glass has, and the composition may really crystallise or unmix.", "cells": 6, "density": {"method": "The volume that VASP's r²SCAN+rVV10 gave after the learned potential's quench.", "known_error": "It was about 4% under the measured density in 32 chalcogenide glasses and films.", "g_per_cm3": 4.27}, "thermal_conductivity": {"method": "Calculated by the harmonic theory of Allen and Feldman, in r²SCAN+rVV10 without spin, by our plane-wave PAW DFT code. That relaxed each cell's atoms again at its volume, to 0.003 eV/Å, and found its force constants by perturbation theory, at 300 eV and Γ. They were interpolated to 4×4×4 wavevectors, with the long-ranged forces of the Born charges. Those forces are left out in cell 3, where the filled and empty levels at that k-point, which may be a defect's, lie within 0.5 eV, and the levels there are smeared by 0.05 eV. A mode's diffusivity sums its couplings to the others by the heat flux, and we gave that sum's delta function a Gaussian's standard deviation of 0.37 to 0.39 meV, which is four spacings of the lower half of the modes. The modes have Bose–Einstein statistics, and the structure is frozen at every temperature. Anharmonicity, the long free paths of sound waves, any electrons' heat and a film's interfaces are left out.", "known_error": "It usually reads low, and it failed its check on changes. For about 35 chalcogenide glasses and films at room temperature, it gave a median of about 0.75 of the measured value, and 0.6 to 1.15 for eight in ten. Most bulk selenides read about 0.7, as did Ge₂Sb₂Te₅, the best-measured film, while one laboratory's films and two Te-rich glasses mostly read high. It followed the changes among bulk Ge–Ga–Se glasses, but among like tellurides it did worse than assuming none. Other temperatures are unchecked, and many such glasses soften or crystallise below 600 K.", "numerical_tests": "In tests on about ten chalcogenide cells, another k-point moved the value at 300 K by up to 4%, and the recommended 500 eV by about 1% at most. Leaving out the Born charges' forces lowered it by 2 to 6%. VASP's force constants, with our own sum, gave 7% more in one cell. Twice the atoms moved GeSe₂'s by −1 ± 3%.", "cautions": ["Some of these results are doubtful; see the notes after them."], "at_300_k_w_per_m_k": 0.135, "its_standard_error_over_the_cells": 0.003, "by_cell_at_300_k_w_per_m_k": {"1": 0.133, "2": 0.123, "3": 0.136, "4": 0.148, "5": 0.133, "6": 0.135}, "thermal_diffusivity_at_300_k_mm2_per_s": 0.107, "by_temperature_w_per_m_k": {"100 K": 0.122, "150 K": 0.129, "200 K": 0.132, "250 K": 0.134, "300 K": 0.135, "400 K": 0.136, "500 K": 0.136, "600 K": 0.136}, "notes_on_the_results": {"cautions": ["In cells 2 and 6, some interpolated modes away from Γ are imaginary, and are left out."]}}, "minimum_thermal_conductivity": {"method": "Cahill and Pohl's formula, for comparison, with the speeds of sound from Voigt's averages of VASP's r²SCAN+rVV10 elastic constants. For those a learned potential proposed how the ions follow a strain.", "known_error": "It reads high. For about 35 chalcogenides, the value at 300 K was a median 1.3 times the measured one, and 1.1 to 2.1 for eight in ten. Such cells' Young's moduli average about 14% under the measured ones, so the speeds are probably a little low.", "longitudinal_and_transverse_speeds_km_per_s": [2.05, 1.1], "at_300_k_w_per_m_k": 0.24, "at_high_temperature_w_per_m_k": 0.24}, "thermodynamics": {"method": "Our harmonic sums over the same r²SCAN+rVV10 modes of our DFT code, at constant volume.", "known_error": "They weren't checked against measurements. They leave out anharmonicity, expansion, the glass transition and the configurational entropy.", "heat_capacity_j_per_g_k": {"100 K": 0.215, "150 K": 0.257, "200 K": 0.278, "250 K": 0.289, "300 K": 0.296, "400 K": 0.303, "500 K": 0.306, "600 K": 0.308}, "vibrational_entropy_at_300_k_j_per_k_and_mole_of_atoms": 41.4, "zero_point_energy_mev_per_atom": 27.2}, "vibrations": {"method": "Our sums over the same harmonic r²SCAN+rVV10 modes and Allen–Feldman diffusivities of our DFT code, with the cells pooled. A participation ratio is 1 where all atoms share a mode's energy equally.", "known_error": "They weren't checked against measurements. In four cells of various glasses, VASP's wavenumbers agreed within about 5 cm⁻¹ (root mean square). So small a cell describes the lowest band poorly, and overstates a localised mode's participation ratio.", "columns": ["per cent of the modes", "their mean diffusivity in mm²/s", "per cent of the conductivity at 300 K", "their mean participation ratio at Γ", "per cent of the infrared intensity at Γ, by the Born charges of cells 1, 2, 4, 5 and 6"], "by_wavenumber_per_cm": {"0 to 20": [3.2, 0.409, 12.8, 0.36, 0.1], "20 to 40": [8.8, 0.266, 23.2, 0.47, 0.4], "40 to 60": [10.7, 0.196, 20.8, 0.47, 1.1], "60 to 80": [10.8, 0.156, 16.5, 0.44, 2.0], "80 to 100": [10.2, 0.112, 11.1, 0.42, 3.2], "100 to 120": [8.5, 0.074, 6.1, 0.36, 2.7], "120 to 140": [5.5, 0.042, 2.2, 0.25, 1.7], "140 to 160": [1.4, 0.007, 0.1, 0.11, 0.6], "160 to 180": [1.5, 0.005, 0.1, 0.06, 1.2], "180 to 200": [4.8, 0.013, 0.6, 0.11, 4.5], "200 to 220": [3.9, 0.009, 0.3, 0.09, 6.4], "220 to 240": [5.4, 0.015, 0.7, 0.09, 15.5], "240 to 260": [6.5, 0.025, 1.4, 0.14, 20.0], "260 to 280": [8.7, 0.03, 2.2, 0.16, 20.9], "280 to 300": [5.8, 0.024, 1.2, 0.14, 10.8], "300 to 320": [4.0, 0.018, 0.6, 0.1, 8.0], "320 to 340": [0.3, 0.003, 0.0, 0.05, 0.5], "340 to 360": [0.1, 0.002, 0.0, 0.02, 0.4]}}, "dielectric_response": {"method": "Perturbation theory in r²SCAN+rVV10 by our DFT code, on one shifted k-point, with the ions' part from the harmonic modes at Γ. One soft mode can dominate that part in a cell, so these are medians over cells 1, 2, 4, 5 and 6.", "known_error": "These weren't checked against measurements, and defect levels in a quenched cell's gap can inflate them. In 99 chalcogenide cells the electronic constant was a median 6% above that of a method in VASP, and the static one 9%.", "electronic_dielectric_constant": 6.29, "static_dielectric_constant": 8.36, "mean_born_charges_e": {"Ge": 2.34, "Se": -0.77, "Sn": 2.82}}, "run_times": ["r²SCAN+rVV10 relaxation, perturbation theory with a field and Allen–Feldman sums in our DFT code, 5 runs (100 atoms): 1,041 to 1,344 s each on 16 vCPUs (AMD EPYC).", "r²SCAN+rVV10 relaxation, perturbation theory and Allen–Feldman sums in our DFT code (100 atoms): 998 s on 16 vCPUs (AMD EPYC)."]}